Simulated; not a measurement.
{"material": "amorphous SiO₂/largely crystalline HfO₂ with an oxide layer of 75% Dy and 25% Sr", "family": "dipole layers between amorphous silica and largely crystalline hafnia", "design": {"dopant": "Dy", "codopant": "Sr", "share": 25}, "added_cations_1e14_per_cm2": {"Dy": 5.44, "Sr": 1.81}, "method": "Learned potentials made this structure. NEP89 quenched the two films, and PET-MAD relaxed them, and then, with every mass set to 25 u, melted the middle of the stack at 5000 K, held it at 3200 K for 4.5 ps, cooled it to 1400 K in 9 ps and then to 100 K, and relaxed it. r²SCAN in our DFT code at 500 eV (PAW, Γ point, dipole correction) then relaxed it for up to 12 steps, towards 0.12 eV/Å. Atoms tagged 0 stayed where the potentials put them, and those tagged 2 moved as one body. The undoped stacks' and crystalline oxides' values were calculated beforehand in our DFT code, with the same PAW files. A threshold shift is the vacuum step of a blank, which is the same stack with a layer of HfO₂, less this stack's. The learned potential is poor for open 4f shells, so it melted Y in place of Dy, and only the DFT relaxation tells the two apart. There Dy is trivalent, with its 4f electrons held in the core, so their levels are left out of the gap.", "check_against_measurements": "This method missed its check: for six elements, differences between mean shifts were 0.32 V off, where 0.25 was allowed and predicting no change gives 0.44. That supports a large change's direction, and not its size. The other quantities are unchecked. Measured with Dy alone, in other stacks: about −0.25 V from a 1 nm cap, of which an unknown share reached the interface (Van Elshocht et al., Journal of Vacuum Science and Technology B 27, 209, 2009). Measured with Sr alone, in other stacks: the most negative of five caps of unknown dose (Kirsch et al., Applied Physics Letters, 2008), whose shifts were 0.25 to 0.6 V in size (Sivasubramani et al., VLSI Symposium 2007).", "limits": "There is no silicon channel, gate metal or fixed charge, and the layer was put at the interface by hand. The potentials have no explicit long-range electrostatics. PET-MAD's energies favour large dipoles more than r²SCAN's do, so it probably exaggerates differences between layers. The slab's free faces can set its gap. The melt's height is fixed by an assumed volume for each oxide, which the added thickness mostly repeats.", "note": "This is one small glass. Its step scatters from glass to glass by 0.6 to 1.2 V, depending on the layer, so only the mean of many is a prediction. A state's shares are as our DFT code divides it among the atoms, and another division would give other shares.", "caution": "Some of these results are doubtful; see the notes after them.", "zero_of_the_shifts": "The blank only adds HfO₂ to HfO₂, which should shift nothing, yet its vacuum step lies 0.26 ± 0.05 V from that of the stack with no layer, for an unknown cause. So the zero of these shifts is unsure by about that much, and those from the blank were mostly more negative than the measured ones.", "threshold_shift_of_all_cells_V": {"mean": -0.654, "standard_error": 0.077, "cells": 128, "mean_from_the_stack_with_no_layer": -0.39}, "r2SCAN": {"vacuum_step_hafnia_less_silica_eV": -0.688, "slab_gap_eV": 4.143, "highest_filled_state_shares": {"O": 0.94, "Si": 0.0, "Hf": 0.02, "Dy": 0.03, "Sr": 0.0}, "lowest_empty_state_shares": {"O": 0.47, "Si": 0.0, "Hf": 0.47, "Dy": 0.05, "Sr": 0.0}, "threshold_shift_V": -0.92, "largest_force_left_eV_per_angstrom": 0.12, "dopants": {"Dy": {"effective_coordination_number": 5.09, "oxygen_bond_angstrom": 2.256, "share_of_its_oxygens_on_Si": 0.22, "share_of_its_oxygens_on_Hf": 0.78}, "Sr": {"effective_coordination_number": 5.91, "oxygen_bond_angstrom": 2.606, "share_of_its_oxygens_on_Si": 0.67, "share_of_its_oxygens_on_Hf": 0.25}}, "Si_O_Si_bridges": 44, "oxygens_on_one_Si": 8, "O_O_bonds": 0}, "structure_from_the_learned_potentials": {"cell_angstrom": [10.5, 10.5, 29.0], "elements": "O O O Si O Si O Si O O O Si Si O Si O Si O O Si O O O Si Si O O O Si Si O Si O Si O Si O Si O Si O O Si O Si O O O O Si O O O O O O O O O O Si O Si O Si O O O O O Si O Hf Hf O Hf O O O O O O Hf O Hf Hf O Hf O Hf O O O O O Hf Hf Hf O O Hf O Hf O O O O Hf Hf O O O Hf O O O Hf O O Hf O O O Hf O O O O O O Hf O Hf O O O Hf O O Hf O O Hf O Dy O O Sr O O Sr O Dy Dy O O O O Dy Dy Dy O O", "tags": "1110100110100011111010010000001110010101011001001011010100111100100011102221121221221211112211121112121211212121221211222122212121112122121212211111111111111111111", "positions_angstrom": [[2.567, 5.828, 9.874], [4.24, 2.413, 12.894], [4.683, 0.148, 9.797], [3.048, 6.274, 8.425], [5.787, 5.818, 9.709], [3.704, 4.766, 5.959], [3.866, 1.414, 7.47], [5.002, 9.487, 10.912], [0.794, 8.546, 11.777], [5.513, 8.206, 5.345], [7.149, 5.886, 11.876], [8.765, 9.824, 6.277], [5.03, 0.634, 8.286], [2.208, 0.648, 5.521], [2.184, 9.408, 11.658], [5.986, 8.399, 10.11], [5.633, 7.256, 8.984], [8.922, 7.718, 11.382], [8.399, 1.436, 9.802], [8.962, 6.721, 6.468], [3.645, 4.895, 12.052], [8.94, 5.704, 7.748], [10.147, 10.12, 5.433], [2.336, 4.834, 11.101], [7.987, 1.631, 8.264], [7.657, 6.452, 5.498], [0.04, 3.918, 8.905], [5.44, 9.821, 7.395], [5.764, 9.775, 5.788], [8.961, 4.293, 8.545], [2.295, 10.149, 13.082], [9.874, 8.977, 11.102], [0.673, 1.446, 8.99], [3.611, 1.467, 5.869], [2.461, 5.691, 5.356], [8.255, 6.835, 12.593], [8.666, 0.412, 7.467], [8.872, 1.409, 11.331], [1.766, 6.825, 7.603], [0.874, 10.334, 9.052], [6.324, 6.992, 7.542], [8.058, 4.406, 9.881], [4.832, 3.83, 12.555], [6.371, 1.542, 8.337], [6.106, 6.777, 5.936], [9.198, 10.326, 11.766], [8.414, 3.063, 7.615], [5.112, 5.533, 5.533], [1.985, 10.206, 10.234], [1.471, 6.856, 5.994], [5.52, 9.94, 12.37], [10.122, 9.413, 9.567], [4.819, 0.511, 5.193], [1.095, 5.42, 11.947], [8.879, 8.308, 6.873], [5.855, 3.735, 11.269], [3.632, 4.993, 7.58], [3.628, 3.132, 5.547], [9.052, 9.562, 15.954], [10.217, 2.388, 11.272], [0.481, 5.559, 13.433], [7.457, 7.737, 13.62], [1.202, 9.896, 5.939], [1.726, 8.403, 5.46], [6.734, 4.92, 10.651], [1.096, 9.805, 7.544], [4.09, 7.516, 8.623], [7.354, 10.024, 5.46], [7.889, 1.986, 12.434], [2.002, 3.348, 10.527], [0.613, 2.764, 9.929], [10.402, 6.494, 5.727], [4.192, 9.425, 23.373], [9.448, 9.42, 23.385], [5.338, 0.672, 23.807], [8.991, 7.018, 19.939], [1.846, 4.332, 20.139], [0.412, 2.42, 21.989], [1.65, 0.998, 19.946], [5.664, 5.924, 21.988], [5.334, 4.175, 23.802], [3.998, 9.637, 18.476], [4.188, 5.922, 23.373], [8.194, 2.421, 21.802], [1.598, 3.173, 15.941], [1.529, 0.672, 22.271], [6.773, 4.231, 20.276], [9.083, 4.364, 17.215], [8.406, 5.941, 18.487], [4.548, 8.008, 16.988], [0.415, 9.422, 21.99], [8.189, 5.924, 21.802], [0.767, 0.018, 17.47], [6.857, 3.987, 17.786], [1.456, 7.507, 20.164], [1.524, 7.671, 22.267], [2.079, 6.238, 16.026], [0.218, 1.77, 18.514], [7.044, 7.575, 20.144], [2.898, 0.677, 23.746], [8.435, 9.83, 17.755], [0.091, 7.667, 23.8], [6.121, 5.552, 18.953], [5.334, 7.673, 23.804], [10.248, 2.602, 16.586], [2.065, 2.719, 17.908], [8.152, 0.673, 23.764], [5.279, 0.722, 17.204], [4.189, 2.422, 23.375], [3.095, 4.569, 15.883], [2.937, 5.919, 21.784], [9.413, 3.318, 18.898], [1.525, 4.17, 22.268], [2.943, 9.433, 21.785], [4.738, 1.898, 18.754], [5.669, 9.425, 21.994], [3.169, 2.774, 19.57], [4.82, 9.745, 15.811], [2.894, 4.174, 23.741], [9.446, 2.418, 23.385], [0.409, 5.919, 21.985], [6.45, 9.022, 17.926], [8.149, 7.673, 23.759], [6.78, 4.173, 22.284], [0.091, 4.169, 23.803], [3.678, 7.347, 15.332], [2.942, 2.42, 21.784], [9.565, 8.518, 18.91], [2.895, 7.674, 23.736], [6.5, 0.366, 20.156], [5.579, 9.156, 19.736], [1.113, 6.731, 14.329], [9.443, 5.918, 23.384], [9.134, 0.718, 19.051], [8.148, 4.172, 23.758], [8.198, 9.43, 21.803], [2.87, 6.086, 19.66], [0.095, 0.67, 23.805], [0.459, 5.199, 16.802], [6.784, 0.674, 22.288], [9.695, 1.142, 14.238], [5.668, 2.423, 21.995], [6.779, 7.674, 22.285], [4.231, 4.598, 19.145], [3.98, 0.721, 14.067], [5.048, 2.011, 15.741], [3.613, 8.622, 11.349], [7.664, 10.167, 13.898], [5.484, 4.664, 13.782], [4.619, 7.208, 19.515], [5.015, 7.1, 13.244], [5.594, 6.28, 17.047], [7.413, 2.309, 19.348], [5.686, 4.156, 15.897], [2.634, 7.224, 17.753], [2.173, 1.461, 15.211], [0.63, 4.107, 14.197], [8.034, 4.09, 15.504], [1.754, 9.415, 19.052], [9.095, 3.106, 13.908], [0.511, 10.446, 15.2], [9.363, 5.755, 13.198], [7.196, 1.001, 17.358]]}, "structure_after_r2SCAN": {"cell_angstrom": [10.5, 10.5, 29.0], "elements": "O O O Si O Si O Si O O O Si Si O Si O Si O O Si O O O Si Si O O O Si Si O Si O Si O Si O Si O Si O O Si O Si O O O O Si O O O O O O O O O O Si O Si O Si O O O O O Si O Hf Hf O Hf O O O O O O Hf O Hf Hf O Hf O Hf O O O O O Hf Hf Hf O O Hf O Hf O O O O Hf Hf O O O Hf O O O Hf O O Hf O O O Hf O O O O O O Hf O Hf O O O Hf O O Hf O O Hf O Dy O O Sr O O Sr O Dy Dy O O O O Dy Dy Dy O O", "tags": "1110100110100011111010010000001110010101011001001011010100111100100011102221121221221211112211121112121211212121221211222122212121112122121212211111111111111111111", "positions_angstrom": [[2.616, 5.81, 9.866], [4.329, 2.38, 12.801], [4.677, 0.167, 9.791], [3.048, 6.274, 8.425], [5.834, 5.869, 9.747], [3.704, 4.766, 5.959], [3.866, 1.414, 7.47], [5.039, 9.496, 10.871], [0.846, 8.563, 11.775], [5.513, 8.206, 5.345], [7.276, 5.85, 11.878], [8.765, 9.824, 6.277], [5.03, 0.634, 8.286], [2.208, 0.648, 5.521], [2.248, 9.393, 11.625], [6.03, 8.441, 10.054], [5.64, 7.274, 8.976], [9.01, 7.66, 11.313], [8.401, 1.428, 9.798], [8.962, 6.721, 6.468], [3.676, 4.845, 12.031], [8.94, 5.704, 7.748], [10.147, 10.12, 5.433], [2.378, 4.801, 11.072], [7.987, 1.631, 8.264], [7.657, 6.452, 5.498], [0.04, 3.918, 8.905], [5.44, 9.821, 7.395], [5.764, 9.775, 5.788], [8.961, 4.293, 8.545], [2.428, 10.118, 13.046], [9.925, 8.946, 11.072], [0.676, 1.44, 8.981], [3.611, 1.467, 5.869], [2.461, 5.691, 5.356], [8.381, 6.821, 12.572], [8.666, 0.412, 7.467], [8.885, 1.361, 11.318], [1.766, 6.825, 7.603], [0.893, 10.334, 9.048], [6.324, 6.992, 7.542], [8.092, 4.4, 9.882], [4.901, 3.806, 12.49], [6.371, 1.542, 8.337], [6.106, 6.777, 5.936], [9.214, 10.28, 11.714], [8.414, 3.063, 7.615], [5.112, 5.533, 5.533], [2.014, 10.212, 10.22], [1.471, 6.856, 5.994], [5.583, 9.933, 12.315], [10.167, 9.378, 9.539], [4.819, 0.511, 5.193], [1.123, 5.441, 11.845], [8.879, 8.308, 6.873], [5.894, 3.728, 11.184], [3.632, 4.993, 7.58], [3.628, 3.132, 5.547], [9.456, 9.439, 15.801], [10.227, 2.366, 11.258], [0.631, 5.592, 13.373], [7.578, 7.75, 13.569], [1.202, 9.896, 5.939], [1.726, 8.403, 5.46], [6.785, 4.934, 10.648], [1.096, 9.805, 7.544], [4.09, 7.516, 8.623], [7.354, 10.024, 5.46], [7.953, 1.93, 12.465], [2.026, 3.318, 10.503], [0.624, 2.762, 9.915], [10.402, 6.494, 5.727], [4.704, 9.368, 23.134], [9.96, 9.364, 23.146], [5.85, 0.615, 23.568], [9.458, 6.936, 19.705], [2.31, 4.276, 19.907], [0.924, 2.363, 21.749], [2.111, 0.943, 19.705], [6.176, 5.867, 21.749], [5.846, 4.118, 23.563], [4.429, 9.578, 18.254], [4.7, 5.865, 23.133], [8.706, 2.364, 21.563], [1.953, 3.164, 15.745], [2.041, 0.615, 22.031], [7.258, 4.198, 20.047], [9.442, 4.295, 17.007], [8.812, 5.903, 18.246], [4.959, 7.95, 16.793], [0.927, 9.365, 21.751], [8.701, 5.867, 21.562], [1.175, -0.034, 17.249], [7.272, 3.918, 17.588], [1.919, 7.436, 19.949], [2.036, 7.614, 22.027], [2.397, 6.242, 15.871], [0.632, 1.711, 18.289], [7.524, 7.531, 19.915], [3.41, 0.62, 23.507], [8.854, 9.74, 17.588], [0.603, 7.61, 23.561], [6.567, 5.505, 18.743], [5.846, 7.616, 23.564], [10.607, 2.56, 16.372], [2.473, 2.68, 17.676], [8.664, 0.616, 23.524], [5.714, 0.662, 17.002], [4.701, 2.365, 23.136], [3.409, 4.588, 15.682], [3.449, 5.862, 21.544], [9.822, 3.258, 18.681], [2.037, 4.113, 22.029], [3.455, 9.376, 21.546], [5.201, 1.851, 18.558], [6.181, 9.368, 21.754], [3.602, 2.712, 19.324], [5.306, 9.687, 15.599], [3.406, 4.117, 23.502], [9.958, 2.361, 23.146], [0.921, 5.862, 21.746], [6.883, 8.948, 17.721], [8.661, 7.616, 23.519], [7.292, 4.116, 22.045], [0.603, 4.112, 23.564], [3.967, 7.388, 15.167], [3.454, 2.363, 21.545], [10.056, 8.448, 18.705], [3.407, 7.617, 23.496], [6.968, 0.293, 19.904], [6.015, 9.094, 19.53], [1.363, 6.746, 14.213], [9.955, 5.862, 23.145], [9.558, 0.666, 18.843], [8.66, 4.115, 23.519], [8.71, 9.373, 21.563], [3.327, 6.022, 19.43], [0.607, 0.612, 23.566], [0.81, 5.174, 16.647], [7.296, 0.617, 22.048], [9.957, 1.035, 14.082], [6.18, 2.366, 21.755], [7.291, 7.616, 22.046], [4.682, 4.532, 18.902], [4.259, 0.653, 13.94], [5.4, 1.946, 15.552], [3.664, 8.607, 11.281], [7.843, 10.144, 14.001], [5.618, 4.646, 13.666], [5.082, 7.144, 19.28], [5.181, 7.099, 13.104], [5.985, 6.216, 16.822], [7.834, 2.255, 19.123], [6.05, 4.102, 15.724], [3.04, 7.189, 17.582], [2.48, 1.435, 15.043], [0.869, 4.117, 14.061], [8.342, 4.021, 15.306], [2.163, 9.344, 18.822], [9.405, 3.0, 13.762], [0.867, 10.372, 14.972], [9.515, 5.822, 13.224], [7.635, 0.924, 17.092]]}, "notes_on_the_results": {"known_limit": "Where our DFT code holds a lanthanide's 4f shell in the core, it uses pslibrary's PAW files with an added f projector. That projector was set by agreement with VASP, so a repeat in VASP isn't wholly independent. "}, "run_times": ["melt and quench of 2 cells with the learned potential PET-MAD, 64 runs (163 atoms): 3,008 to 5,317 s each on 4 vCPUs (AMD EPYC, Intel Xeon).", "r²SCAN relaxation in our DFT code, 128 runs (163 atoms): 132 to 800 s each on 16 vCPUs (AMD EPYC, Intel Xeon).", "HSE06 single point in our DFT code, 4 runs (163 atoms): 485 to 1,202 s each on 16 vCPUs (AMD EPYC, Intel Xeon)."]}